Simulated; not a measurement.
{"formula": "CoGa2TiO6", "space_group": "R3", "property": "lattice thermal conductivity", "of": {"temperature_K": 300}, "method": {"name": "the phonons' Boltzmann equation with three-phonon, four-phonon and isotope scattering but none by spins, and wave-like tunnelling between branches, on forces from r²SCAN+U", "program": "The DFT code, phono3py 4.13 and FourPhonon 1.3, with our own scripts for the force constants", "known_error": "In our test of r²SCAN near 300 K on 44 crystals that are bonded in three dimensions, it lay typically 13% above single crystals' measured values and 50% above polycrystals', and one in ten was off by a factor of 2. None of those was a metal or a magnet, or held hydrogen."}, "notes": ["The crystal is taken as perfectly ordered, and any mixing of its elements on one kind of site, as in a solid solution, would usually lower the conductivity, and greatly if their masses differ widely.", "The conductivity is a mean over directions, for the perfect lattice as it is at 0 K, whether or not that survives to this temperature.", "The force constants were fitted to the forces in 70 randomly displaced supercells, with Born charges found by perturbation theory with PBEsol+U, on the crystal as relaxed in that, with a U of 3.32 eV on Co.", "The forces are those of the antiferromagnetic state that was calculated, at 0 K. Heat that the spins carry is left out, and so is their scattering of phonons. That scattering would lower the lattice's part, above all where the spins are disordered. In our test at 300 K, MnF₂, MnO and MnTe, and NiO and Fe₂O₃ with a U, came out at 0.7 to 1.4 times their measured conductivities, but Cr₂O₃ at 3.4 times.", "The strongest bonds set the cubic forces' share, which says little of a loosely held atom.", "The carriers' medians are weighted by the heat that each mode carries, and that of the free path needn't be the product of the other two. These medians follow whichever modes still carry the heat, so more scattering can raise them.", "Branches are counted from the lowest at each wavevector.", "The phonons' mesh has 1,089 wavevectors, and a listed mode's share of the heat is that of all its equivalent wavevectors together. The modes nearest Γ also stand for the longer waves that the mesh misses, so their shares, and those of the lowest frequencies, depend on the mesh.", "Tunnelling between branches is in the conductivity, and is left out of the shares of the heat and of the medians.", "An element's sites are numbered in the order in which the structure lists them.", "The heat capacity and the diffusivity too are the vibrations' alone.", "Wavevectors q are in the reciprocal axes of the conventional cell.", "The remaining notes are on the crystal's structure and ground state.", "In our tests on oxides, the gap in r²SCAN with a U missed measured ones by 0.5 eV on average, and was about as often too wide as too narrow.", "r²SCAN+U can choose the wrong magnetic order, or give one to a crystal that really has none."], "values": {"conductivity_W_per_m_K": 7.2, "conductivity_by_axis_W_per_m_K": {"a": 7.0, "b": 7.0, "c": 7.6}, "isotopically_pure_conductivity_W_per_m_K": 7.2, "conductivity_in_100_nm_grains_W_per_m_K": 4.7, "conductivity_by_axis_within_one_100_nm_grain_W_per_m_K": {"a": 4.7, "b": 4.7, "c": 4.8}, "frequency_below_which_heat_is_carried_in_100_nm_grains_cm-1": {"50%": 95, "90%": 223}, "percent_of_heat_by_the_lowest_three_branches_in_100_nm_grains": 72, "lattice_thermal_diffusivity_mm2_per_s": 2.3, "isochoric_heat_capacity_MJ_per_m3_K": 3.13, "heat_carriers": {"median_free_path_nm": 42, "median_speed_km_per_s": 3.9, "median_lifetime_ps": 9.6, "percent_of_heat_capacity_that_carries_half_the_heat": 0.46}, "frequency_below_which_heat_is_carried_cm-1": {"50%": 75, "90%": 192}, "percent_of_heat_by_frequency_cm-1": {"0 to 50": 20, "50 to 75": 29, "75 to 100": 20, "100 to 125": 11, "125 to 150": 3, "150 to 175": 4, "175 to 200": 4, "200 to 225": 3, "225 to 250": 2, "over 250": 4}, "percent_of_heat_by_branch": {"1": 17, "2": 36, "3": 30, "4": 2, "5": 2, "6": 3, "7 to 30": 10}, "modes_that_carry_the_most_heat": [{"branch": 3, "at": "q = (1/11, 0, 0)", "equivalent_wavevectors": 6, "frequency_cm-1": 55, "speed_km_per_s": 7.9, "lifetime_ps": 28, "percent_of_heat": 9.3}, {"branch": 3, "at": "q = (0, 0, 1/3)", "equivalent_wavevectors": 2, "frequency_cm-1": 61, "speed_km_per_s": 7.2, "lifetime_ps": 40, "percent_of_heat": 5.2}, {"branch": 2, "at": "q = (1/11, 0, 1/3)", "equivalent_wavevectors": 6, "frequency_cm-1": 46, "speed_km_per_s": 4.2, "lifetime_ps": 53, "percent_of_heat": 5.2}, {"branch": 2, "at": "q = (1/11, 0, 0)", "equivalent_wavevectors": 6, "frequency_cm-1": 28, "speed_km_per_s": 4.0, "lifetime_ps": 49, "percent_of_heat": 4.4}, {"branch": 3, "at": "q = (1/11, 0, 1/3)", "equivalent_wavevectors": 6, "frequency_cm-1": 79, "speed_km_per_s": 7.2, "lifetime_ps": 13, "percent_of_heat": 3.7}, {"branch": 2, "at": "q = (0, 1/11, 1/3)", "equivalent_wavevectors": 6, "frequency_cm-1": 45, "speed_km_per_s": 4.2, "lifetime_ps": 31, "percent_of_heat": 3.1}, {"branch": 1, "at": "q = (0, 1/11, 1/3)", "equivalent_wavevectors": 6, "frequency_cm-1": 43, "speed_km_per_s": 4.2, "lifetime_ps": 25, "percent_of_heat": 2.5}, {"branch": 3, "at": "q = (1/11, 1/11, 0)", "equivalent_wavevectors": 6, "frequency_cm-1": 94, "speed_km_per_s": 7.5, "lifetime_ps": 8.9, "percent_of_heat": 2.2}], "heat_capacity_weighted_anharmonic_linewidth_percent_of_frequency": 2.7, "cubic_forces_at_classical_thermal_displacements_percent_of_harmonic": 15, "four_phonon_percent_of_heat_carrying_phonons_scattering": 6, "tunnelling_percent_of_conductivity": 7}, "structure": {"cell": {"a": 5.047, "c": 13.611}, "sites": [["Co", "3a", 0, 0, 0], ["Ga", "3a", 0, 0, 0.2161], ["Ga", "3a", 0, 0, 0.7122], ["Ti", "3a", 0, 0, 0.5042], ["O", "9b", -0.0004, 0.3151, 0.1124], ["O", "9b", 0.049, 0.6857, 0.2751]], "relaxed_in": "r²SCAN+U (U = 2.3 eV on Co and 1.4 eV on Ti)", "starting_structure": "a calculated one from the Alexandria database"}, "ground_state": {"method": "r²SCAN+U", "program": "dft", "energy_above_hull_meV_per_atom": 63, "magnetic_order": "antiferromagnetic"}, "notes_on_the_results": {"notes": ["The conductivity would be 6% higher without four-phonon scattering, and unchanged in the relaxation-time approximation.", "Our own correction for the longest sound waves, which phono3py's mesh samples poorly, gives 15% of the conductivity.", "The grains' walls are taken to scatter every phonon. The conductivity in grains includes 0.55 W/(m K) of tunnelling, which was calculated again with the walls' scattering added to the modes' widths. The values by axis within one grain include tunnelling.", "Tunnelling isn't calculated again for the mean values without four-phonon scattering and with one isotope of each element, but is held at 0.54 W/(m K).", "By the fitted force constants, the lowest optical mode at Γ is 148 cm⁻¹, moving the atoms mostly along c, with 52% of its kinetic energy on Ga (29% on Ga1 and 22% on Ga2), 28% on Co and 14% on Ti; and the lowest mode of the waves that double the cell, at q = (0, 1/2, 1), is 110 cm⁻¹, with 53% of its kinetic energy on Ga (32% on Ga1 and 21% on Ga2), 19% on Ti, 14% on Co and 14% on O. A mode can be low because its atoms are heavy, so these shares needn't show which atom is held most loosely.", "A separate calculation of its harmonic spectrum, by frozen waves, found no imaginary mode at its own wavevectors."]}, "run_times": {"this_property": ["Drawing of randomly displaced supercells: 2 s on 4 vCPUs (AMD EPYC).", "r²SCAN+U single point, 74 runs (spin-polarised): from 17 s (60 atoms, 2×2×2 k-mesh) to 2.2 min (80 atoms, 2×2×2 k-mesh) on 16 vCPUs, summing to 62 min.", "PBEsol+U single point, 4 runs (20 atoms, spin-polarised): from 10 s (32 k-points, light settings) to 15 s (49 k-points) on 4 vCPUs (Intel Xeon), summing to 50 s.", "PBEsol+U single point (20 atoms, 242 k-points, spin-polarised): 20 s on 16 vCPUs (Intel Xeon).", "PBEsol+U search for the lowest filling of the orbitals, 2 runs (20 atoms, 16 k-points, spin-polarised, light settings): 8 to 65 s each on 4 vCPUs (Intel Xeon).", "PBEsol+U relaxation (20 atoms, 49 k-points, spin-polarised, 7 steps): 12 s on 16 vCPUs (Intel Xeon).", "PBEsol+U single point with band energies, 3 runs (20 atoms, 242 k-points, spin-polarised): from 9 s (bands at 21 k-points) to 13 s (bands at 47 k-points) on 16 vCPUs (AMD EPYC), summing to 34 s.", "PBEsol+U DFPT permittivity and Born charges with their ground state (20 atoms, 81 k-points, further k-points of its own for the field's response, spin-polarised): 43 s on 16 vCPUs (AMD EPYC).", "phono3py and FourPhonon, phonon Boltzmann transport with three-phonon scattering and randomly sampled four-phonon processes, after a fit of force constants to given forces (10 atoms, 1,089 three-phonon q-points): 4.8 min on 16 vCPUs (AMD EPYC).", "Together these used 18 vCPU-hours."]}}